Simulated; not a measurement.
{"formula": "CdZnSe2", "space_group": "Cm", "property": "Pockels effect", "method": {"name": "r²SCAN perturbation theory for χ⁽²⁾, the Raman tensors and the Born charges, and r²SCAN+rVV10 finite displacements for the vibrations at Γ, in a clamped cell at 0 K and at low optical frequency", "program": "The DFT code, with our own scripts for combining those by Veithen, Gonze and Ghosez's formula", "known_error": "In our tests on three crystals whose gaps in r²SCAN are under 1.5 eV, CdSe's r was 0.9 times the measured one, GaAs's 1.4 times, and CuCl's had the wrong sign."}, "notes": ["r is in Voigt's notation, with x along a, y along b and z normal to both. Symmetry gives the entries that aren't listed, and all change sign in the inverted crystal.", "Each largest value is over all polarisations of the light and directions of the field. The field's sense, which isn't given, is the one that makes r positive, and its parts' signs follow that.", "A field E changes the refractive index n by −n³rE/2.", "The electrons' and the ions' parts are given for the six largest entries only.", "The remaining notes are on the crystal's structure and ground state.", "The gap in r²SCAN+rVV10 is typically 20 to 30% too narrow, by our tests."], "structure": {"cell": {"a": 13.726, "b": 4.123, "c": 7.23, "beta": 99.62}, "sites": [["Cd", "2a", 0, 0, 0], ["Cd", "2a", 0.2438, 0, 0.7335], ["Zn", "2a", 0.4926, 0, 0.484], ["Zn", "2a", 0.7485, 0, 0.2447], ["Se", "2a", 0.1949, 0, 0.0709], ["Se", "2a", 0.4381, 0, 0.7878], ["Se", "2a", 0.6731, 0, 0.5285], ["Se", "2a", 0.9295, 0, 0.3179]], "relaxed_in": "r²SCAN+rVV10", "starting_structure": "a calculated one from the Alexandria database"}, "values": {"largest_r_pm_per_V": 3.72, "largest_n3r_pm_per_V": 62.2, "largest_n3r_over_the_permittivity_along_the_field_pm_per_V": 6.4, "of_the_largest_r": {"light_polarised": "at θ = 28° from z and φ = 180° from x", "field": "at θ = 31° from z and φ = 180° from x", "electrons_part_pm_per_V": 3.21, "ions_part_pm_per_V": 0.51, "clamped_permittivity_along_the_field": 9.73, "vibrations_that_give_most": [{"frequency_cm-1": 182, "part_pm_per_V": -0.16, "kinetic_energy": "68% on Se, 21% on Cd and 11% on Zn"}, {"frequency_cm-1": 135, "part_pm_per_V": 0.16, "kinetic_energy": "54% on Cd, 26% on Se and 20% on Zn"}, {"frequency_cm-1": 218, "part_pm_per_V": 0.14, "kinetic_energy": "62% on Se and 37% on Zn"}]}, "r_pm_per_V": {"r11": -3.26, "r42": 2.76, "r23": 2.46, "r31": 1.97, "r53": 1.9, "r33": -1.69, "r51": -1.34, "r62": 1.32, "r21": 1.29, "r13": -1.25}, "electrons_parts_pm_per_V": {"r11": -2.76, "r42": 2.15, "r23": 2.18, "r31": 1.65, "r53": 1.68, "r33": -1.45}, "ions_parts_pm_per_V": {"r11": -0.49, "r42": 0.61, "r23": 0.29, "r31": 0.32, "r53": 0.23, "r33": -0.24}, "refractive_indices_for_light_polarised": {"at θ = 86° from z and φ = 0° from x": 2.544, "along b": 2.545, "at θ = 4° from z and φ = 180° from x": 2.562}}, "ground_state": {"method": "r²SCAN+rVV10", "program": "dft", "energy_above_hull_meV_per_atom": 10, "magnetic_order": "none"}, "notes_on_the_results": {"notes": ["The electrons' response keeps r²SCAN's own gap, which is about 1.4 eV on its k-mesh, though a mesh can miss the band edges. The cell is clamped, as above its acoustic resonances, so the part that a piezoelectric strain adds is left out.", "The product n³r is largest for about the same light and field as r.", "The ratio of n³r to the clamped permittivity along the field is largest for about the same light and field as r.", "The remaining notes are on the crystal's structure and ground state.", "Another structure of this formula, one built by analogy in space group I-42d, lies 5 meV per atom below the crystal."]}, "run_times": {"this_property": ["r²SCAN DFPT Raman tensors and χ⁽²⁾ with their ground state (8 atoms, 48 k-points, 600-point k-mesh for the density and further k-points of its own for the field's response): 17 min on 16 vCPUs (AMD EPYC).", "r²SCAN+rVV10 finite-difference Γ-point phonons with their ground state (8 atoms, 128 k-points): 2.1 min on 16 vCPUs (AMD EPYC).", "r²SCAN DFPT permittivity and Born charges with their ground state (8 atoms, 128 k-points, 363-point k-mesh for the density and further k-points of its own for the field's response): 1.7 min on 16 vCPUs (AMD EPYC).", "Together these used 5.7 vCPU-hours."]}}